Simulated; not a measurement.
{"formula": "Hf2(CN2)N2", "space_group": "P-3m1", "property": "point defect", "of": {"defect": "Nb on Hf's site"}, "method": {"name": "HSE06 supercell at one k-point, with the atoms held where r²SCAN left them after a search in PBEsol, and corrected for its size", "program": "VASP 6.6.1, with our DFT code for the band gap and the permittivities, and pydefect 0.10.1 for the correction", "known_error": "Twenty donors' levels were 0.13 eV from measured ones on average, but the eight deeper than 0.1 eV were 0.3 off and the worst 1.2."}, "notes": ["Charges from +1 to −3 were calculated, in a supercell of 63 atoms whose images lie 10.1 Å apart. There, at one mean-value k-point, away from Γ, VASP relaxed 21 defect structures with PBEsol, and then, with r²SCAN, the best at each charge that the defect held. A relaxation stops, often at its first step in the second functional, once it is predicted to gain under 4 meV more in the first or 8 meV in the second, and that gain is counted. One that runs out of steps may have up to 50 meV left. The size correction (after Kumagai and Oba) uses a static permittivity of 16.9 to 18.3 by axis.", "Where Nb has a partly filled d or f shell, its levels are less sure, since its structures and spins come from semilocal functionals, and a hybrid too can misplace such a shell.", "Each charge's spin was chosen at a k-point that splits degenerate levels, and in PBEsol unless another came close there, so a higher one may be the true one. Only the nearest neighbours are listed, so longer bonds may be left out.", "The remaining notes are on the crystal's structure and ground state.", "The gap in r²SCAN is typically 20 to 30% too narrow, by our tests."], "caution": "Some of these results are doubtful; see the notes after them.", "values": {"host_band_gap_eV": 3.54, "stable_charges": [1, 0, -1], "transition_levels": [{"charges": "+1/0", "above_valence_band_eV": 2.69, "below_conduction_band_eV": 0.85}, {"charges": "0/-1", "above_valence_band_eV": 2.99, "below_conduction_band_eV": 0.55}]}, "structure": {"cell": {"a": 3.515, "c": 8.04}, "sites": [["Hf", "2d", "1/3", "2/3", 0.3358], ["C", "1a", 0, 0, 0], ["N", "2c", 0, 0, 0.1524], ["N", "2d", "1/3", "2/3", 0.6057]], "relaxed_in": "r²SCAN", "starting_structure": "a calculated one, made by putting other elements into a structure from the Materials Project or the Crystallography Open Database and relaxing it with the learned potential PET-OMat"}, "ground_state": {"method": "r²SCAN", "program": "our DFT code", "energy_above_hull_meV_per_atom": 0, "magnetic_order": "none"}, "notes_on_the_results": {"notes": ["VASP then ran HSE06 on five of the defect's structures and on the perfect cell, with the atoms held. Those are the states that were stable in r²SCAN or might become so, with any other spin that lay lowest in PBEsol but that neither of the two could hold, and the hybrid hasn't tested any other charge. The valence-band top is the perfect cell's highest level, moved by r²SCAN's step from its k-point to the true top, and the gap of 3.5 eV is HSE06's by our DFT code. These values leave out spin–orbit coupling, which hardly changes the ground state's gap.", "As the Fermi level rises through the gap, the defect's charge goes from +1 to 0, then −1. (+1/0) lies 2.69 eV above the valence-band top and 0.85 eV below the conduction-band bottom. (0/−1) lies 2.99 eV above the valence-band top and 0.55 eV below the conduction-band bottom.", "Counting from the valence-band top, the study from r²SCAN's energies, in the same gap, has (+1/0) at 2.74 eV; (0/−1) at 2.96 eV; (−1/−3) at 3.47 eV.", "At a charge of +1, it has 7 N at 1.99 to 2.58 Å, where Hf had 7 N at 2.08 to 2.51 Å. At a charge of 0, with one unpaired electron and 83% of the atoms' spin on one Nb, it has 7 N at 2.05 to 2.58 Å, where Hf had 7 N at 2.08 to 2.51 Å. At a charge of −1, with two unpaired electrons and 83% of the atoms' spin on one Nb, it has 7 N at 2.15 to 2.50 Å, where Hf had 7 N at 2.08 to 2.51 Å.", "HSE06 often makes so wide a gap too narrow, by a few tenths of an eV or, in the widest, by over 2 eV, so levels may lie further from one edge or both than is given, and one just inside the true gap may be missed."]}, "run_times": {"this_property": ["Our DFT code, r²SCAN single point (7 atoms, 144 k-points): 6 s on 4 vCPUs (AMD EPYC).", "Our DFT code, HSE06 single point with band energies (7 atoms, 144 k-points, bands at 1 k-point): 23 s on 16 vCPUs (AMD EPYC).", "Our DFT code, r²SCAN single point with band energies (7 atoms, 243 k-points, bands at 4 k-points): 6 s on 4 vCPUs (AMD EPYC).", "Our DFT code, r²SCAN DFPT Γ-point phonons, permittivity and Born charges with their ground state (7 atoms, 144 k-points, further k-points of its own for the field's response): 16 s on 16 vCPUs (AMD EPYC).", "pydefect, finite-size charge corrections, 27 runs: 2 to 3 s each on 4 vCPUs, summing to 64 s.", "Its runs, timed or not, include those on the perfect crystal, and the semilocal search for the defect's structures."]}}